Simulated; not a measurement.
{"material": "amorphous Ga₂₅As₁₃Sb₇Se₅₅", "family": "selector and phase-change alloys", "design": {"base": "Se", "second": "Sb", "second_percent": 7, "third": "Ga", "third_percent": 25, "fourth": "As", "fourth_percent": 13}, "nominal_atomic_percent": {"As": 13.0, "Ga": 25.0, "Sb": 7.0, "Se": 55.0}, "method": "One cell of this glass, which learned potentials quenched from the melt and DFT then relaxed. One cell's values scatter about the glass's. The melts were cooled under a load, which was chosen to bring six trial glasses near their measured densities. So fast a quench leaves more disorder than a real glass has, and the composition may really crystallise or unmix. VASP then calculated the cells in r²SCAN+rVV10 at one k-point, without spin. A cell counts as relaxed if no force is over 0.15 eV/Å. A learned potential proposes how the ions follow a strain or a field, and directions in which it slides are pinned. That can leave one cell's modulus a fifth too high. The moduli are Voigt's averages, an upper bound. Neighbours are counted within 0.4 Å of the sum of their covalent radii but not across four-membered rings, and their means are over the atoms. The mean bond length averages each kind of bond's median. The formation energy is from the elements' crystals and molecules, whose runs had their own cutoff and k-meshes, with no correction. The electrons' responses are plain r²SCAN's. The spectrum is of independent electrons on a finer mesh, with the empty bands raised by HSE06's shift. Tauc's line is fitted where α is 100,000 to 400,000 per cm. The index is at 1550 nm, from that spectrum alone. The index leaves out the defects' absorption, below the Tauc gap or under 0.25 eV in r²SCAN. A nearly gapless cell's index can be a fifth from the others'.", "check_against_measurements": {"summary": "Against measurements on chalcogenide films and glasses, this method's mean error, and its root-mean-square error in a change, were: density 3% low and 4% (32 cases, and 1 with no value); Young's modulus 14% low and 20% (32 cases); index 7% high and 11% (18 cases); dielectric constant κ 4% high and 24% (8 cases, and 2 with no value); Tauc gap 22% low and 29% (27 cases). Over amorphous materials of all sorts, they were 1% high and 2% for 50 bond lengths, and 1% high and 13% for 53 coordination numbers. Between like materials the Tauc gap did no better than predicting no change. There were too few cases to judge dielectric constant κ. No formation energy or thermal conductivity was compared.", "properties": {"density": {"bar": "met", "least_change_taken_as_resolved": "10%"}, "Young's modulus": {"bar": "missed, with an error in a change of 20%, against a bar of 13% and 44% for predicting no change", "least_change_taken_as_resolved": "22%"}, "refractive index": {"bar": "missed, with an error in a change of 11%, against a bar of 3.5% and 22% for predicting no change", "least_change_taken_as_resolved": "13%"}, "mean bond length": {"bar": "missed, with an error in a change of 2.7% among films, against a bar of 2% and 22% for predicting no change", "least_change_taken_as_resolved": "4%"}, "mean coordination number": {"bar": "missed, with an error in a change of 13% (15% among films), against a bar of 10% and 69% for predicting no change", "least_change_taken_as_resolved": "17%"}}, "failed": {"Tauc gap, between like materials": "an error in a change of 29%, against a bar of 9% and 24% for predicting no change"}}, "atoms_in_the_cell": {"As": 13, "Ga": 24, "Sb": 7, "Se": 54}, "density_g_per_cm3": 4.823, "youngs_modulus_gpa": 27.765, "mean_coordination": 3.0, "mean_bond_length_angstrom": 2.481, "formation_energy_ev_per_atom": -0.382, "static_dielectric_constant": 16.281, "refractive_index": 2.898, "tauc_gap_ev": 1.419, "bulk_modulus_gpa": 19.154, "shear_modulus_gpa": 11.032, "electronic_dielectric_constant": 8.158, "hse06_gap_between_levels_at_gamma_ev": 1.091, "failures": [], "structure_from_the_learned_potential": {"cubic_cell_side_angstrom": 13.726, "positions_angstrom": {"As": [[13.469, 0.315, 8.113], [9.013, 9.335, 6.229], [1.141, 0.441, 10.172], [12.743, 3.078, 12.433], [1.817, 2.773, 9.648], [7.282, 4.516, 11.861], [13.302, 8.499, 9.766], [5.398, 12.072, 3.391], [2.575, 2.101, 0.027], [1.399, 3.503, 11.976], [3.802, 12.668, 13.712], [12.861, 10.955, 10.115], [4.068, 3.945, 0.802]], "Ga": [[8.03, 3.278, 1.549], [2.589, 11.473, 8.452], [7.148, 10.286, 0.019], [4.894, 1.871, 3.626], [10.625, 12.16, 0.408], [0.778, 6.84, 13.441], [2.842, 8.09, 2.171], [7.054, 6.161, 7.531], [5.562, 9.369, 7.547], [11.034, 9.638, 3.52], [9.965, 10.474, 11.575], [0.212, 10.433, 2.993], [4.623, 5.859, 4.423], [11.817, 3.361, 10.182], [3.717, 5.9, 7.953], [2.349, 3.04, 6.124], [8.127, 0.589, 4.371], [11.537, 7.427, 11.101], [13.204, 0.548, 1.884], [5.848, 2.807, 9.221], [11.325, 12.778, 4.517], [5.169, 10.95, 10.914], [10.033, 4.5, 3.941], [10.878, 6.413, 7.673]], "Sb": [[5.762, 12.854, 7.074], [9.027, 2.241, 7.541], [0.833, 5.211, 6.641], [13.213, 6.741, 3.614], [8.858, 6.812, 0.307], [1.556, 0.422, 6.056], [1.632, 11.258, 12.718]], "Se": [[5.746, 2.242, 1.358], [3.375, 3.741, 3.899], [12.517, 8.139, 7.523], [3.527, 0.01, 8.175], [2.292, 8.799, 13.554], [2.166, 9.53, 3.869], [8.159, 5.42, 2.636], [8.521, 12.058, 12.783], [5.412, 7.295, 8.931], [3.667, 10.436, 6.613], [1.622, 5.859, 9.026], [5.009, 7.26, 2.532], [11.212, 0.706, 0.575], [10.618, 11.339, 9.43], [8.853, 3.095, 13.061], [12.521, 8.685, 1.885], [5.123, 13.136, 11.813], [11.903, 10.501, 13.027], [7.794, 4.24, 8.852], [6.772, 9.313, 5.47], [10.739, 4.447, 6.276], [4.968, 10.862, 1.25], [6.653, 11.003, 8.961], [1.432, 6.057, 1.986], [11.979, 4.774, 2.582], [12.797, 0.911, 4.291], [6.352, 1.708, 5.506], [4.453, 3.638, 7.416], [9.246, 8.2, 11.44], [2.93, 10.159, 10.397], [2.419, 5.63, 12.147], [5.25, 3.212, 11.497], [0.21, 11.512, 7.932], [9.535, 2.188, 3.179], [9.952, 7.842, 4.583], [2.944, 6.858, 5.878], [9.447, 13.13, 5.997], [6.372, 5.962, 13.516], [7.055, 0.711, 8.874], [0.777, 12.246, 1.575], [12.602, 10.769, 5.034], [13.474, 3.093, 8.415], [10.693, 5.463, 9.894], [3.557, 13.631, 3.407], [8.847, 7.745, 8.059], [8.258, 8.942, 1.626], [12.278, 6.269, 13.067], [10.024, 11.638, 2.729], [13.223, 0.714, 11.927], [5.916, 9.097, 12.147], [6.793, 5.461, 5.352], [10.308, 1.581, 9.679], [0.947, 2.448, 1.701], [7.204, 13.272, 2.413]]}}, "structure_relaxed_by_dft": {"cubic_cell_side_angstrom": 13.878, "positions_angstrom": {"As": [[13.61, 0.148, 8.128], [9.134, 9.409, 6.297], [1.043, 0.452, 10.243], [12.9, 3.175, 12.528], [1.55, 2.796, 9.609], [7.416, 4.546, 12.002], [13.472, 8.487, 9.812], [5.645, 12.276, 3.308], [2.557, 2.116, 0.237], [1.453, 3.538, 12.111], [3.863, 12.807, 13.864], [13.068, 10.956, 10.216], [4.116, 3.984, 1.135]], "Ga": [[8.186, 3.332, 1.564], [2.637, 11.491, 8.601], [7.3, 10.368, 13.791], [5.099, 1.882, 3.628], [10.724, 12.276, 0.44], [0.795, 6.916, 13.575], [2.82, 8.224, 2.221], [7.083, 6.236, 7.563], [5.62, 9.5, 7.604], [11.123, 9.705, 3.529], [10.173, 10.629, 11.714], [0.155, 10.536, 3.038], [4.749, 6.058, 4.347], [11.839, 3.461, 10.315], [3.735, 5.975, 7.957], [2.325, 2.884, 7.063], [8.291, 0.672, 4.369], [11.69, 7.507, 11.219], [13.309, 0.464, 1.937], [5.909, 2.912, 9.332], [11.395, 12.881, 4.533], [5.213, 11.073, 11.038], [10.124, 4.606, 3.986], [10.924, 6.474, 7.786]], "Sb": [[5.811, 12.998, 7.202], [9.067, 2.272, 7.696], [0.826, 5.073, 6.677], [13.373, 6.884, 3.653], [8.993, 6.903, 0.275], [1.802, 0.341, 6.361], [1.659, 11.385, 12.943]], "Se": [[5.912, 2.229, 1.355], [3.633, 3.861, 3.554], [12.628, 8.139, 7.581], [3.587, 13.796, 8.476], [2.299, 8.917, 13.732], [2.061, 9.572, 3.968], [8.276, 5.494, 2.616], [8.657, 12.189, 12.893], [5.421, 7.392, 8.953], [3.719, 10.59, 6.684], [1.614, 5.864, 9.031], [5.048, 7.528, 2.515], [11.356, 0.67, 0.578], [10.838, 11.428, 9.532], [8.94, 3.077, 13.198], [12.635, 8.779, 1.892], [5.099, 13.29, 11.914], [12.083, 10.683, 13.197], [7.841, 4.336, 8.925], [6.872, 9.487, 5.553], [10.691, 4.518, 6.377], [5.112, 11.055, 1.204], [6.692, 11.15, 9.054], [1.431, 6.159, 1.993], [12.14, 4.857, 2.722], [12.947, 0.792, 4.319], [6.506, 1.758, 5.533], [4.588, 3.702, 7.42], [9.42, 8.358, 11.579], [2.959, 10.248, 10.582], [2.398, 5.698, 12.231], [5.286, 3.354, 11.598], [0.233, 11.546, 8.046], [9.709, 2.278, 3.186], [10.009, 7.916, 4.601], [2.954, 6.779, 5.837], [9.527, 13.313, 6.008], [6.534, 6.038, 13.645], [7.051, 0.768, 8.998], [0.852, 12.365, 1.662], [12.662, 10.855, 5.073], [13.365, 3.145, 8.425], [10.726, 5.571, 10.032], [3.762, 13.777, 3.447], [8.885, 7.824, 8.12], [8.334, 9.026, 1.573], [12.446, 6.345, 13.192], [10.089, 11.712, 2.749], [13.326, 0.759, 12.063], [5.998, 9.209, 12.235], [6.867, 5.611, 5.346], [10.301, 1.675, 9.886], [0.86, 2.452, 1.782], [7.399, 13.581, 2.33]]}}, "run_times": ["melt and quench on a learned NEP in LAMMPS, and an anneal on PET-MAD-S 1.6, 6 runs (98 to 102 atoms): 1,111 to 1,185 s each on 4 vCPUs (AMD EPYC).", "r²SCAN+rVV10 relaxation in VASP, 6 runs (98 to 102 atoms): 462 to 1,043 s each on 16 vCPUs (AMD EPYC, Intel Xeon).", "r²SCAN response to a field in VASP, with no result: 143 s on 16 vCPUs (AMD EPYC).", "r²SCAN+rVV10 elastic constants in VASP, 6 runs (98 to 102 atoms): 813 to 1,466 s each on 16 vCPUs (AMD EPYC, Intel Xeon).", "HSE06 levels in VASP, 4 runs (98 to 102 atoms): 184 to 199 s each on 16 vCPUs (AMD EPYC).", "r²SCAN optical spectrum in VASP, 4 runs (98 to 102 atoms): 494 to 749 s each on 16 vCPUs (AMD EPYC).", "r²SCAN response to a field in VASP, 3 runs (98 to 102 atoms): 1,745 to 3,174 s each on 16 vCPUs (AMD EPYC).", "r²SCAN+rVV10 force constants in VASP, 3 runs (98 to 102 atoms): 468 to 591 s each on 16 vCPUs (AMD EPYC, Intel Xeon)."]}